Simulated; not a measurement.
{"formula": "ZrTiIr2", "space_group": "P4/mmm", "property": "Bader charges", "method": {"name": "r²SCAN, with Bader's analysis of the density", "program": "our DFT code", "known_error": "In our tests on over 100 crystals, our DFT code's and VASP's mean charges of an element differed by 0.01 e in the median, and by about 0.3 e at most, in perchlorates, where our DFT code's match a calculation with all the electrons."}, "notes": ["A Bader charge is not an oxidation state: in a salt it's usually smaller, and in an alloy it also counts how the atoms share the space.", "Our own script averages the atoms' charges, and gives any maximum of the density on a bond between two like atoms of a non-metal or metalloid to those atoms.", "Electrons between the atoms, as in an electride, count as an atom's unless the density has a maximum there.", "The values leave out spin–orbit coupling."], "caution": "The crystal's structure or ground state is in some doubt; see the notes after the results.", "structure": {"cell": {"a": 3.006, "c": 7.167}, "sites": [["Zr", "1a", 0, 0, 0], ["Ti", "1b", 0, 0, 0.5], ["Ir", "2h", 0.5, 0.5, 0.2821]], "relaxed_in": "r²SCAN", "starting_structure": "a calculated one from the Alexandria database"}, "values": {"mean_charges_e": {"Zr": 1.56, "Ti": 1.59, "Ir": -1.57}, "mean_basin_volumes_Å3": {"Zr": 13.3, "Ti": 8.4, "Ir": 21.5}}, "ground_state": {"method": "r²SCAN", "program": "our DFT code", "energy_above_hull_meV_per_atom": 50, "magnetic_order": "ferromagnetic", "kind_of_order_is_decided_in_this_method": false}, "notes_on_the_results": {"notes": ["The remaining notes are on the crystal's structure and ground state.", "The crystal lies 50 meV per atom above another structure of this formula, one built by analogy with a form of HfZrIr₂, in space group Cmcm.", "The magnetic order is undecided, since the lowest states are too close to rank with confidence. DFT often gives a metal weak moments that the real one lacks, so this one's may not be real."]}, "run_times": {"this_property": ["Our DFT code, r²SCAN single point with Bader charges (4 atoms, 3,468 k-points, spin-polarised): 2.2 min on 4 vCPUs (Intel Xeon)."]}}